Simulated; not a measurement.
{"formula": "LaPdSn3", "space_group": "Pmn2_1", "property": "Bader charges", "method": {"name": "r²SCAN, with Bader's analysis of the density", "program": "our DFT code", "known_error": "In our tests on over 100 crystals, our DFT code's and VASP's mean charges of an element differed by 0.01 e in the median, and by about 0.3 e at most, in perchlorates, where our DFT code's match a calculation with all the electrons."}, "notes": ["Sites are numbered by element in the order of the structure's list, and are given only where an element's atoms differ by 0.05 e or more.", "A Bader charge is not an oxidation state: in a salt it's usually smaller, and in an alloy it also counts how the atoms share the space.", "Our own script averages the atoms' charges, and gives any maximum of the density on a bond between two like atoms of a non-metal or metalloid to those atoms.", "Electrons between the atoms, as in an electride, count as an atom's unless the density has a maximum there.", "The values leave out spin–orbit coupling."], "values": {"mean_charges_e": {"La": 1.46, "Pd": -0.95, "Sn": -0.17}, "charges_of_unlike_sites_e": {"Sn1": -0.43, "Sn2": -0.04}, "mean_basin_volumes_Å3": {"La": 24.0, "Pd": 22.8, "Sn": 27.7}}, "structure": {"cell": {"a": 6.728, "b": 6.128, "c": 6.294}, "sites": [["La", "2a", 0, 0.14, 0], ["Pd", "2a", 0, 0.6066, 0.2437], ["Sn", "2a", 0, 0.905, 0.5422], ["Sn", "4b", 0.2402, 0.3235, 0.4402]], "relaxed_in": "r²SCAN", "starting_structure": "a calculated one from the Alexandria database"}, "ground_state": {"method": "r²SCAN", "program": "our DFT code", "energy_above_hull_meV_per_atom": 40, "magnetic_order": "none"}, "notes_on_the_results": {"notes": ["The remaining notes are on the crystal's structure and ground state.", "Another structure of this formula, one from OQMD in space group Cmmm, lies 40 meV per atom below the crystal."]}, "run_times": {"this_property": ["Our DFT code, r²SCAN single point with Bader charges (10 atoms, 320 k-points): 91 s on 4 vCPUs (Intel Xeon)."]}}